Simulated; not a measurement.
{"fragment": "CH3N(CH)CH3", "formula": "C3H7N", "face": "Cu(111)", "about": "Part of a network of reactions for the thermal atomic layer deposition of Cu on itself. The slab was cut from the crystal at rev-vdW-DF2's lattice (a = 3.608 Å), and is 6.2 Å thick, with its lowest 50% of atoms held. In rev-vdW-DF2's tests of this slab with Cl, CO and an adatom, a finer k-mesh than the energies' moved an energy of adsorption by up to 0.02 eV (1.4%), a wider cell (where the site was the same) by 0.03 eV (2.2%), and more held layers by 0.04 eV (3.0%), where the percentages are of those energies' mean size.", "method": "Plane-wave PAW DFT. rev-vdW-DF2 made the structures and vibrations, from starts that learned potentials proposed, and r²SCAN+rVV10, optB88-vdW and RPBE are single points on those structures. optB88-vdW is close kin to rev-vdW-DF2, so their agreement shows little, and RPBE has no dispersion, so it binds large fragments too weakly. A star marks what is adsorbed. Each fragment is alone in its cell on a clean face, where a film that grows is crowded and rough. Energies are electronic, with no zero-point energy unless they say so. The slab is Cu64, with its lowest 32 atoms held, in a cell of 0.90 nm² by 25 Å, with a dipole correction. Its k-mesh is 2×2 shifted for structures and 4×4 shifted for energies, which are extrapolated from a Gaussian smearing of 0.2 eV. Each energy had a search for lower electronic states. rev-vdW-DF2's also tested for a magnet, and the other methods have spin only where it found one. Free molecules and solids were relaxed in rev-vdW-DF2 too, in cells and meshes of their own, and each method has one cutoff for them and the slab. Atoms count as bonded within 1.22 times the sum of their covalent radii plus 0.1 Å, and hollows of different stacking aren't told apart. Wavenumbers are with the slab held still, so by the reduced mass the stretch of a bond to one of its atoms is too low, by up to about half where that atom is much the lighter.", "search": "The learned potential PET-MAD relaxed 112 starts, which were made by docking it at random sites. It then tried 64 changes to the lowest. Another learned potential relaxed 144 more starts. DFT relaxed 5 of the proposed structures.", "known_errors": ["Against 9 binding energies of H, O and small molecules on Ru, Rh and Ir, derived from measurements, the mean absolute error was 0.33 eV (29% of the mean size) in rev-vdW-DF2, 0.49 (43%) in r²SCAN+rVV10, 0.33 (29%) in optB88-vdW and 0.29 (25%) in RPBE. In rev-vdW-DF2, all of them were too strong. RPBE's error is mostly that of NH₃ and two alkanes, which it binds too weakly or not at all. In rev-vdW-DF2, 7 differences between them of over 0.2 eV (0.61 on average) were 25% off, and 100% had the right sign. So rev-vdW-DF2 missed our pass mark (0.2 eV and 25%, with differences under 50% off and 85% right in sign). Trends between faces are barely tested. No measured case had a halogen, a precursor or a large ligand, or was on Mo or a compound.", "A random 75 early fragments were searched again, about three times as hard and from another seed. In rev-vdW-DF2 that found a state over 0.1 eV lower (3% of a mean formation energy) in 6 of them, by at most 0.8 eV. The larger ones among them had had about 50 to 65 starts on PET-MAD, where later ones have 112."], "formation_energy_eV": {"reaction": "3 CH4(g) + NH3(g) → CH3N(CH)CH3* + 4 H2(g)", "rev-vdW-DF2": 3.48, "r²SCAN+rVV10": 3.72, "optB88-vdW": 3.43, "RPBE": 4.8, "range": "1.37 eV, 36% of their mean size (0.29 eV without RPBE)", "signs": "agree"}, "in_rev-vdW-DF2": {"bonded": "C to 2 Cu", "bonds_to_the_slab_Å": {"C1–Cu(s)": [2.01, 2.15]}, "own_bonds_Å": {"C1–N3": 1.34, "N3–C4": 1.46, "N3–C8": 1.45}, "bader_charge_e": -0.03, "bader_charges_e": {"C1": 0.21, "N3": -1.08, "C4": 0.34, "C8": 0.32}, "work_function_eV": {"clean": 5.02, "with_it": 3.52}, "d_band_centre_of_the_bonded_atoms_when_clean_eV": -2.44, "largest_move_of_a_slab_atom_Å": 0.16, "wavenumbers_cm-1": "39 59 60 125 137 153 182 229 333 447 602 762 840 1018 1066 1091 1118 1161 1342 1372 1389 1408 1416 1429 1441 1473 2855 2886 2928 2945 2986 3002 3051", "poses_and_their_eV_above_it_on_the_structures_mesh": [["C to 2 Cu", 0.0], ["C to 1 Cu", 0.01], ["C to 2 Cu", 0.03]], "structure_Å": "C1 0.00 0.00 1.73; H2 -0.91 0.58 1.97; N3 0.67 -0.16 2.88; C4 0.30 0.56 4.09; H5 0.25 -0.14 4.94; H6 1.05 1.33 4.31; H7 -0.68 1.04 3.95; C8 1.93 -0.88 2.98; H9 2.79 -0.20 2.83; H10 2.01 -1.35 3.97; H11 1.97 -1.67 2.21; Cu(s) -0.21 -1.23 0.15; Cu(s) 1.02 0.94 0.09"}, "run_times": ["a search for a fragment's poses with the learned potential PET-MAD (75 atoms): 678 s on 16 vCPUs (Intel Xeon).", "relaxations with a learned potential, and not DFT (75 atoms): 22 s on one shared H100.", "rev-vdW-DF2 relaxation of a slab, 6 runs (64 to 75 atoms): 33 to 300 s each on 16 vCPUs (AMD EPYC, Intel Xeon).", "rev-vdW-DF2 single point on a slab, with a search for lower electronic states, 4 runs (64 to 75 atoms): 22 to 461 s each on 16 vCPUs (AMD EPYC).", "r²SCAN+rVV10 single point on a slab, with a search for lower electronic states, 2 runs (64 to 75 atoms): 210 to 262 s each on 16 vCPUs (AMD EPYC).", "optB88-vdW single point on a slab, with a search for lower electronic states, 2 runs (64 to 75 atoms): 73 to 135 s each on 16 vCPUs (Intel Xeon).", "RPBE single point on a slab, with a search for lower electronic states, 2 runs (64 to 75 atoms): 50 to 299 s each on 16 vCPUs (AMD EPYC, Intel Xeon).", "rev-vdW-DF2 force constants of an adsorbate by finite differences in the DFT code, 2 runs (75 atoms): 631 to 979 s each on 16 vCPUs (Intel Xeon)."]}